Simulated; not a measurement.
{"series": "Metals through monolayer 1H-WS₂ with two S vacancies, one in each face and as close as they can be", "what_changes": "the metal", "about": "These values are gathered from the members' own records, and the series may have further members that aren't given here. A pair of members is compared in the methods that have both. The methods disagree on it if two put it in opposite orders, each by more than any stated margin, and it's otherwise too close to tell if one is within that margin. Signs are counted likewise. A percentage is null where the mean size is within the margin. Agreement between methods doesn't show that they're right.", "quantities": [{"quantity": "the barrier for one neutral atom to pass through, from where it lands on the upper face (0 where it falls into the opening; a low one can hide a deep trap, as it leaves out the energy to get away), in eV", "methods_and_checks": ["Plane-wave PAW DFT in our DFT code, on a neutral, free-standing sheet. r²SCAN+rVV10 (in TaS₂ and NbS₂, rev-vdW-DF2) relaxed the minima and paths, which the learned potential PET-MAD-S 1.6 proposed, and the other functionals are single points at its structures. The barriers are unchecked, as we found no measured one for a metal's passage through a known opening. Against related measurements, mostly on supported sheets or bulk crystals, r²SCAN+rVV10 missed two of our marks. Taking a top under the free atom's energy plus 0.3 eV as passable, it gave 4 of 5 reported outcomes (3 of them inferred with DFT's help), but not the only one that was blocked, Au at bilayer silica. For K on graphene it gave a binding 46% (0.46 eV) stronger, and a height just over 7% lower, than those on graphite, against marks of 25% and 7%. It met our marks on 6 bond lengths in graphene's holes (1.2% off on average; 4 are EXAFS fits of N-doped carbon powders) and on adatoms' sites and magnetism (5 of 6 right, but not Co's site). The search can miss a lower path or minimum. A second one, with other random starts and twice the effort, moved 5 of 58 random cases' barriers by over 0.1 eV: one down by 0.4 eV (53%), and four up by 8 to 14%. Another learned potential led DFT to a barrier over 0.1 eV lower in 2 of 27 (by 4 to 5%), and to such a deeper minimum in 1 of 28 (by 7% of its binding). Cells about twice as large moved 10 barriers by 0.05 eV on average (1.5% of their mean, but 45% of the smallest), and their binding energies by up to 7%, though the cases that depend most on the k-mesh weren't among them. In 4 cases VASP, on the same structures, differed by up to 0.02 eV in the barrier (at most 8%) and up to 0.13 eV in the binding energy (29% of that one)."]}, {"quantity": "the atom's binding energy in the deepest minimum that was found at the opening with the sheet's atoms in their places, from the free atom (positive where it binds), in eV", "methods_and_checks": ["Plane-wave PAW DFT in our DFT code, on a neutral, free-standing sheet. r²SCAN+rVV10 (in TaS₂ and NbS₂, rev-vdW-DF2) relaxed the minima and paths, which the learned potential PET-MAD-S 1.6 proposed, and the other functionals are single points at its structures. The barriers are unchecked, as we found no measured one for a metal's passage through a known opening. Against related measurements, mostly on supported sheets or bulk crystals, r²SCAN+rVV10 missed two of our marks. Taking a top under the free atom's energy plus 0.3 eV as passable, it gave 4 of 5 reported outcomes (3 of them inferred with DFT's help), but not the only one that was blocked, Au at bilayer silica. For K on graphene it gave a binding 46% (0.46 eV) stronger, and a height just over 7% lower, than those on graphite, against marks of 25% and 7%. It met our marks on 6 bond lengths in graphene's holes (1.2% off on average; 4 are EXAFS fits of N-doped carbon powders) and on adatoms' sites and magnetism (5 of 6 right, but not Co's site). The search can miss a lower path or minimum. A second one, with other random starts and twice the effort, moved 5 of 58 random cases' barriers by over 0.1 eV: one down by 0.4 eV (53%), and four up by 8 to 14%. Another learned potential led DFT to a barrier over 0.1 eV lower in 2 of 27 (by 4 to 5%), and to such a deeper minimum in 1 of 28 (by 7% of its binding). Cells about twice as large moved 10 barriers by 0.05 eV on average (1.5% of their mean, but 45% of the smallest), and their binding energies by up to 7%, though the cases that depend most on the k-mesh weren't among them. In 4 cases VASP, on the same structures, differed by up to 0.02 eV in the barrier (at most 8%) and up to 0.13 eV in the binding energy (29% of that one)."], "members": [{"member": "Li", "note": "The path crosses the sheet about 3.6 Å from the defect's middle, and so beside the opening.", "r²SCAN+rVV10": 2.38, "HSE06+rVV10": 2.45, "rev-vdW-DF2": 2.21, "RPBE": 1.95}, {"member": "Na", "r²SCAN+rVV10": 2.16, "HSE06+rVV10": 2.18, "rev-vdW-DF2": 1.87, "RPBE": 1.61}, {"member": "Al", "r²SCAN+rVV10": 2.23, "HSE06+rVV10": 2.44, "rev-vdW-DF2": 1.86, "RPBE": 1.4}, {"member": "K", "r²SCAN+rVV10": 2.64, "HSE06+rVV10": 2.64, "rev-vdW-DF2": 2.32, "RPBE": 1.93}, {"member": "Ca", "r²SCAN+rVV10": 3.42, "HSE06+rVV10": 3.28, "rev-vdW-DF2": 2.95, "RPBE": 2.37}, {"member": "Sc", "r²SCAN+rVV10": 4.47, "HSE06+rVV10": 4.34, "rev-vdW-DF2": 4.28, "RPBE": 3.59}, {"member": "Ti", "r²SCAN+rVV10": 4.42, "HSE06+rVV10": 4.38, "rev-vdW-DF2": 4.81, "RPBE": 4.03}, {"member": "V", "r²SCAN+rVV10": 3.5, "HSE06+rVV10": 3.3, "rev-vdW-DF2": 3.79, "RPBE": 3.04}, {"member": "Cr", "r²SCAN+rVV10": 2.41, "HSE06+rVV10": 2.46, "rev-vdW-DF2": 2.43, "RPBE": 1.84}, {"member": "Mn", "r²SCAN+rVV10": 2.85, "HSE06+rVV10": 2.52, "rev-vdW-DF2": 2.87, "RPBE": 2.28}, {"member": "Fe", "r²SCAN+rVV10": 3.43, "HSE06+rVV10": 2.84, "rev-vdW-DF2": 3.52, "RPBE": 2.79}, {"member": "Co", "r²SCAN+rVV10": 3.39, "HSE06+rVV10": 2.83, "rev-vdW-DF2": 3.59, "RPBE": 2.81}, {"member": "Ni", "r²SCAN+rVV10": 3.97, "HSE06+rVV10": 3.26, "rev-vdW-DF2": 4.17, "RPBE": 3.36}, {"member": "Cu", "r²SCAN+rVV10": 2.93, "HSE06+rVV10": 2.69, "rev-vdW-DF2": 2.5, "RPBE": 1.89}, {"member": "Zn", "r²SCAN+rVV10": 0.25, "HSE06+rVV10": 0.28, "rev-vdW-DF2": 0.2, "RPBE": -0.14}, {"member": "Ga", "r²SCAN+rVV10": 2.22, "HSE06+rVV10": 2.38, "rev-vdW-DF2": 2.15, "RPBE": 1.55}, {"member": "Sr", "r²SCAN+rVV10": 3.59, "HSE06+rVV10": 3.52, "rev-vdW-DF2": 3.04, "RPBE": 2.41}, {"member": "Y", "r²SCAN+rVV10": 4.94, "HSE06+rVV10": 5.14, "rev-vdW-DF2": 4.67, "RPBE": 3.88}, {"member": "Zr", "r²SCAN+rVV10": 5.76, "HSE06+rVV10": 6.24, "rev-vdW-DF2": 5.99, "RPBE": 5.04}, {"member": "Nb", "r²SCAN+rVV10": 4.9, "HSE06+rVV10": 5.14, "rev-vdW-DF2": 5.3, "RPBE": 4.23}, {"member": "Mo", "r²SCAN+rVV10": 3.27, "HSE06+rVV10": 3.49, "rev-vdW-DF2": 3.88, "RPBE": 2.78}, {"member": "Ru", "note": "The program couldn't confirm that the top is a first-order saddle.", "r²SCAN+rVV10": 4.66, "HSE06+rVV10": 4.49, "rev-vdW-DF2": 4.79, "RPBE": 3.77}, {"member": "Rh", "r²SCAN+rVV10": 4.58, "HSE06+rVV10": 4.41, "rev-vdW-DF2": 4.83, "RPBE": 3.77}, {"member": "Ag", "r²SCAN+rVV10": 2.26, "HSE06+rVV10": 2.26, "rev-vdW-DF2": 1.88, "RPBE": 1.11}, {"member": "Cd", "r²SCAN+rVV10": 0.31, "HSE06+rVV10": 0.32, "rev-vdW-DF2": 0.22, "RPBE": -0.18}, {"member": "Sn", "r²SCAN+rVV10": 2.79, "HSE06+rVV10": 3.08, "rev-vdW-DF2": 2.8, "RPBE": 1.94}, {"member": "Sb", "note": "In r²SCAN+rVV10 a minimum with an atom of the sheet out of its place lies 0.29 eV deeper.", "r²SCAN+rVV10": 2.65, "HSE06+rVV10": 3.07, "rev-vdW-DF2": 2.77, "RPBE": 1.8}, {"member": "Cs", "r²SCAN+rVV10": 2.93, "HSE06+rVV10": 2.95, "rev-vdW-DF2": 2.58, "RPBE": 2.06}, {"member": "Hf", "r²SCAN+rVV10": 5.87, "HSE06+rVV10": 6.1, "rev-vdW-DF2": 5.62, "RPBE": 4.72}, {"member": "Ta", "r²SCAN+rVV10": 5.85, "HSE06+rVV10": 6.03, "rev-vdW-DF2": 5.79, "RPBE": 4.8}, {"member": "W", "r²SCAN+rVV10": 4.55, "HSE06+rVV10": 4.74, "rev-vdW-DF2": 5.1, "RPBE": 3.79}, {"member": "Re", "r²SCAN+rVV10": 4.33, "HSE06+rVV10": 4.27, "rev-vdW-DF2": 4.23, "RPBE": 3.26}, {"member": "Ir", "r²SCAN+rVV10": 5.29, "HSE06+rVV10": 5.29, "rev-vdW-DF2": 5.51, "RPBE": 4.32}, {"member": "Au", "r²SCAN+rVV10": 2.85, "HSE06+rVV10": 2.82, "rev-vdW-DF2": 2.49, "RPBE": 1.52}, {"member": "Pb", "r²SCAN+rVV10": 2.69, "HSE06+rVV10": 2.99, "rev-vdW-DF2": 2.7, "RPBE": 1.81}, {"member": "Bi", "note": "In r²SCAN+rVV10 a minimum with an atom of the sheet out of its place lies 0.32 eV deeper.", "r²SCAN+rVV10": 2.26, "HSE06+rVV10": 2.74, "rev-vdW-DF2": 2.46, "RPBE": 1.45}], "agreement": {"margin": 0.1, "all methods": {"on_each_member's_sign": {"agree": 34, "disagree": 2}, "on_each_pair's_order": {"agree": 512, "disagree": 60, "too_close_to_tell": 58}}, "HSE06+rVV10 against r²SCAN+rVV10": {"on_each_member's_sign": {"agree": 36, "disagree": 0}, "on_each_pair's_order": {"agree": 540, "disagree": 29, "too_close_to_tell": 61}, "mean_difference": 0.01, "mean_absolute_difference_as_percent_of_the_mean_size": 5.9, "mean_absolute_difference_in_changes_between_members_as_percent_of_their_mean_size": 19.7}, "rev-vdW-DF2 against r²SCAN+rVV10": {"on_each_member's_sign": {"agree": 36, "disagree": 0}, "on_each_pair's_order": {"agree": 554, "disagree": 23, "too_close_to_tell": 53}, "mean_difference": -0.0231, "mean_absolute_difference_as_percent_of_the_mean_size": 7.1, "mean_absolute_difference_in_changes_between_members_as_percent_of_their_mean_size": 22.2}, "RPBE against r²SCAN+rVV10": {"on_each_member's_sign": {"agree": 34, "disagree": 2}, "on_each_pair's_order": {"agree": 552, "disagree": 16, "too_close_to_tell": 62}, "mean_difference": -0.789, "mean_absolute_difference_as_percent_of_the_mean_size": 23.1, "mean_absolute_difference_in_changes_between_members_as_percent_of_their_mean_size": 18.8}}}]}